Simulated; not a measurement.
{"formula": "LuNiO3", "space_group": "P2_1/c", "property": "vacancy", "of": {"defect": "O vacancy", "charge": 0}, "method": {"name": "r²SCAN+U (U = 2.4 eV on Ni) supercell, relaxed in a fixed cell", "program": "dft"}, "notes": ["Those differ slightly, which adds to the error of any difference between the runs, and can by itself fail a check.", "Only the neutral defect was calculated, though in a crystal with a gap a charged one may cost less.", "An element's sites are numbered in the order in which the structure lists them.", "The remaining notes are on the crystal's structure and ground state.", "The measured crystal that matches it was made under high pressure, and may be only metastable at normal pressure.", "In our tests on oxides of divalent Mn or Ni, the gap in r²SCAN with a U was mostly too narrow, by up to 1.8 eV.", "r²SCAN+U can choose the wrong magnetic order, or give one to a crystal that really has none."], "values": {"formation_energy_with_its_atom_put_in_its_element_eV": null, "element_as": null, "change_of_net_moment_muB": null}, "structure": {"cell": {"a": 5.107, "b": 5.483, "c": 8.932, "beta": 124.67}, "sites": [["Lu", "4e", 0.2272, 0.0776, 0.7494], ["Ni", "2a", 0, 0, 0], ["Ni", "2d", 0.5, 0, 0.5], ["O", "4e", 0.143, 0.187, 0.4458], ["O", "4e", 0.2604, 0.7028, 0.4422], ["O", "4e", 0.3696, 0.0373, 0.2567]], "relaxed_in": "r²SCAN+U (U = 2.4 eV on Ni)", "starting_structure": "a measured one from the Crystallography Open Database"}, "ground_state": {"method": "r²SCAN+U", "program": "dft", "energy_above_hull_meV_per_atom": 0, "magnetic_order": "ferromagnetic"}, "notes_on_the_results": {"notes": ["Its energy isn't settled. It changes the moments of atoms over 5.1 Å away by up to 0.5 μB, so the supercell has left the crystal's magnetic state. In a supercell of 80 atoms that repeats every 10.2 Å, the calculation gave 2.23 eV for the vacancy on O1, against O₂'s fitted energy. The cell's net moment changed by +2.00 μB. A lone vacancy's energy in this crystal may be very different, so nothing here counts as a value. A learned potential (PET-OMat) gave DFT its first guess."]}, "run_times": {"this_property": ["The learned potential PET-OMat, relaxations of a supercell with a vacancy (79 atoms, 3 defect positions): 42 s on 16 vCPUs (AMD EPYC).", "r²SCAN+U relaxation in a fixed cell (79 atoms, 16 k-points, spin-polarised, 8 steps): 55 min on 16 vCPUs (AMD EPYC).", "r²SCAN+U relaxation in a fixed cell, 9 runs (16 k-points, spin-polarised): from 3.8 min (80 atoms, 6 steps) to 11 min (79 atoms, 14 steps) on 16 vCPUs (AMD EPYC), summing to 59 min.", "r²SCAN+U single point (20 atoms, 64 k-points, spin-polarised): 29 s on 4 vCPUs (AMD EPYC).", "r²SCAN+U single point, 4 runs (spin-polarised): from 34 s (20 atoms, 192 k-points) to 7.9 min (79 atoms, 48 k-points) on 16 vCPUs (AMD EPYC), summing to 22 min.", "Together these used 37 vCPU-hours.", "Its runs, timed or not, include those on the perfect crystal, but not any shared ones behind its element's energy."]}}